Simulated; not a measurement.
{"formula": "PbTe", "space_group": "Cmcm", "property": "one free layer's structure and bands, and the energy to peel it off the crystal", "method": {"name": "r²SCAN+rVV10, with HSE06 for the gap that is marked so", "program": "dft", "known_error": "In our tests its exfoliation energies lay within the wide scatter of measurements for three crystals and 35% under the one measurement for a fourth, the gaps of 11 monolayers were on average a fifth narrower than tunnelling spectra give on a substrate (which itself narrows them), and the ionisation energies of three dichalcogenides were within 0.15 eV of the usual values on a substrate, so that with the narrow gaps their affinities came out 0.4 to 0.6 eV too large, while wide-gap BN's ionisation energy was 1.5 eV too small. Those tests were all without HSE06."}, "notes": ["The layer's other figures leave out spin–orbit coupling.", "The layer was relaxed with about 14 Å of vacuum between its images, keeping its symmetry, and wasn't tested for distortions or unstable vibrations. Its cell is converged to about 0.3% by its stress, with any steps made between relaxations in fixed cells.", "The space group and the ground state are the bulk crystal's, as are the sizes of the errors in the later notes, though their warnings about the method hold for the layer too.", "The remaining notes are on the crystal's structure and ground state.", "The ground state's two gaps alone don't show whether spin–orbit coupling has inverted the bands.", "Without spin–orbit coupling, the gap in r²SCAN+rVV10 of a compound of Pb, Bi or Po can be far wider than the real one, as it is in PbTe and Bi₂Te₃.", "With spin–orbit coupling a gap in r²SCAN+rVV10 is usually too narrow, unless the bands are inverted, so it needn't be nearer the real one than the gap without."], "caution": "Some of these results are doubtful; see the notes after them.", "values": {"exfoliation_energy_meV_per_Å2": 25.7, "exfoliation_energy_meV_per_atom": 137, "layer_band_gap_eV": 1.51, "layer_gap_is_direct": true, "layer_valence_top_at": "a point 0.8 of the way from Γ to X", "layer_conduction_bottom_at": "a point 0.8 of the way from Γ to X", "layer_band_gap_hse06_eV": 1.67, "layer_band_gap_with_spin_orbit_eV": 0.76, "layer_ionisation_energy_eV": 4.67, "layer_electron_affinity_eV": 3.16, "layer_magnetic_order": "none", "layer_thickness_between_outermost_nuclei_Å": 3.27, "layer_strain_when_freed_percent": {"least": -2.0, "greatest": 1.6}, "layer_spacing_in_the_crystal_Å": 6.35, "shortest_contact_between_layers_Å": 4.03}, "structure": {"free_layer": {"layer_group_in_its_standard_setting": "p4/nmm", "cell": {"a": 4.605, "b": 4.605, "gamma": 90.0}, "columns": ["element", "x", "y", "height_Å"], "atoms": [["Pb", 0.5, 0.5, -1.363], ["Pb", 0.0, 0.0, 1.363], ["Te", 0.0, 0.0, -1.634], ["Te", 0.5, 0.5, 1.634]], "relaxed_in": "r²SCAN+rVV10"}, "bulk_crystal": {"cell": {"a": 4.529, "b": 12.696, "c": 4.702}, "sites": [["Pb", "4c", 0, 0.1312, 0.25], ["Te", "4c", 0, 0.3682, 0.25]], "relaxed_in": "r²SCAN+rVV10", "starting_structure": "a calculated one from the Alexandria database"}}, "ground_state": {"method": "r²SCAN+rVV10", "program": "dft", "energy_above_hull_meV_per_atom": 49, "magnetic_order": "none"}, "notes_on_the_results": {"notes": ["Where the edges lie is less sure than the gap, since other valleys may come close.", "In HSE06, by the DFT code, at the same positions and without spin–orbit coupling, the layer's gap is 1.67 eV, direct or nearly so. The crystal's gap in HSE06 is 1.03 eV.", "In the DFT code's r²SCAN+rVV10, the layer's gap is 0.76 eV with spin–orbit coupling and 1.51 eV without.", "The shortest contact between the crystal's layers is Pb–Te, which may be partly a chemical bond, unlike those in the van der Waals crystals of our tests.", "The remaining notes are on the crystal's structure and ground state.", "The crystal lies 49 meV per atom above another structure of this formula, a measured one (COD 9011358) in space group Fm-3m."]}, "run_times": {"this_property": ["r²SCAN+rVV10 single point, 8 runs (4 atoms): from 5 s (18 k-points) to 15 s (294 k-points) on 4 vCPUs (AMD EPYC), summing to 82 s.", "r²SCAN+rVV10 relaxation in a fixed cell, 4 runs (4 atoms, 49 k-points, cell with vacuum): from 14 s (5 steps) to 18 s (4 steps) on 4 vCPUs (AMD EPYC), summing to 63 s.", "r²SCAN+rVV10 single point with band energies, 6 runs (4 atoms, 25 k-points, cell with vacuum): from 10 s (bands at 62 k-points) to 13 s (bands at 73 k-points) on 4 vCPUs (AMD EPYC), summing to 69 s.", "HSE06 single point with band energies, 3 runs (4 atoms): from 11 s (144 k-points, bands at 10 k-points) to 13 s (36 k-points, bands at 4 k-points) on 16 vCPUs (AMD EPYC), summing to 36 s.", "r²SCAN+rVV10+SOC single point with band energies (4 atoms, 18 k-points, bands at 14 k-points): 15 s on 4 vCPUs (AMD EPYC).", "r²SCAN+rVV10+SOC single point with band energies (4 atoms, 18 k-points, with a search for the band edges over many further k-points): 11 s on 16 vCPUs (AMD EPYC).", "Together these used 28 vCPU-minutes."]}}